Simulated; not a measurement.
{"formula": "Sc3Ag4Ge2Si2", "space_group": "Immm", "property": "electric field gradients and quadrupole couplings", "method": {"name": "r²SCAN", "program": "dft", "known_error": "In our tests on 74 crystals, 83 quadrupole couplings of various elements lay typically 10% from the measured ones, and within 25% four times in five, though small ones can be far off."}, "notes": ["The gradients are for atoms at rest. Vzz is the tensor's principal value of largest size. A coupling is the size of eQVzz/h, for the isotope's tabulated quadrupole moment Q (Stone, IAEA, INDC(NDS)-0833, 2021). A site's number counts its element's sites in the structure's order."], "caution": "Some of these results are doubtful; see the notes after them.", "structure": {"cell": {"a": 4.115, "b": 6.968, "c": 13.784}, "sites": [["Sc", "2a", 0, 0, 0], ["Sc", "4j", 0.5, 0, 0.3769], ["Ag", "8l", 0, 0.3001, 0.3254], ["Ge", "4h", 0, 0.1837, 0.5], ["Si", "4i", 0, 0, 0.2162]], "relaxed_in": "r²SCAN", "starting_structure": "a calculated one from the Open Quantum Materials Database"}, "values": {"sites": {"Sc1": {"Vzz_1e21_V_per_m2": -1.7, "asymmetry": 0.68, "Vzz_axis": "along c (towards a neighbouring Si)", "isotope": "45Sc", "quadrupole_coupling_size_MHz": 9.03, "highest_NQR_line_MHz": 1.84}, "Sc2": {"Vzz_1e21_V_per_m2": 1.75, "asymmetry": 0.14, "Vzz_axis": "along b", "isotope": "45Sc", "quadrupole_coupling_size_MHz": 9.32, "highest_NQR_line_MHz": 1.99}, "Ag": {"Vzz_1e21_V_per_m2": -2.85, "asymmetry": 0.16}, "Ge": {"Vzz_1e21_V_per_m2": 8.12, "asymmetry": 0.2, "isotope": "73Ge", "quadrupole_coupling_size_MHz": 38.5, "highest_NQR_line_MHz": 6.39}, "Si": {"Vzz_1e21_V_per_m2": 2.66, "asymmetry": 0.56}}}, "ground_state": {"method": "r²SCAN", "program": "dft", "energy_above_hull_meV_per_atom": 79, "magnetic_order": "none"}, "notes_on_the_results": {"notes": ["At Ag, Ge and Si, a coarser mesh of k-points may change the gradient by up to a quarter, or by 0.04 × 10²¹ V/m² where it is small."]}, "run_times": {"this_property": ["r²SCAN single point with electric field gradients (11 atoms, 1,024 k-points): 12 s on 16 vCPUs (Intel Xeon).", "r²SCAN single point with electric field gradients (11 atoms, 432 k-points): 12 s on 4 vCPUs (AMD EPYC).", "Together these used 4.0 vCPU-minutes."]}}